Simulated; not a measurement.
{"formula": "RhIn", "space_group": "Pm-3m", "property": "surface energy and work function", "of": {"face": "(1 0 0)", "termination": "half a plane of In, with Rh at 1.60 Å beneath it as cut"}, "method": {"name": "r²SCAN on a slab", "program": "dft", "known_error": "In our r²SCAN tests, work functions were 0.2 eV too low on average and up to 0.7 (37 faces of 16 crystals), and five elements' mean surface energies within 21% of measurement; compounds' are untested."}, "notes": ["The surface stress is rough: in our test on one face of a metal, it went from 0.8 to 1.9 N/m with the mesh and the thickness.", "The cut leaves half of one plane on each side, and a face that ends in a whole plane can have very different values.", "The cut breaks 39.0 Rh–In (2.77 Å), 29.2 In–In (3.20 Å) and 9.7 Rh–Rh (3.20 Å) bonds per nm², for the two new faces together.", "The slab is bare and stoichiometric. A learned potential (PET-OMat) chose its cut and starting positions, from which r²SCAN relaxed it. A reconstruction may have been missed, and no other thickness was tried."], "structure": {"cell": {"a": 3.204}, "sites": [["Rh", "1a", 0, 0, 0], ["In", "1b", 0.5, 0.5, 0.5]], "relaxed_in": "r²SCAN", "starting_structure": "a measured one from the Crystallography Open Database", "slab": {"atoms": 20, "thickness_A": 16.0, "surface_cell": {"a": 4.53, "b": 4.53, "gamma": 90.0}}}, "values": {"surface_energy_J_per_m2": 1.53, "work_function_eV": 4.07, "tensile_surface_stress_averaged_over_directions_N_per_m": 1.9, "outer_atoms_move_out_from_slab_middle_A": {"In": -0.2}}, "ground_state": {"method": "r²SCAN", "program": "dft", "energy_above_hull_meV_per_atom": 0, "magnetic_order": "none"}, "run_times": {"this_property": ["The learned potential PET-OMat, screening and relaxations of candidate slabs, 3 runs (at most 112 atoms): from 19 s (1 face) to 46 s (7 faces) on 16 vCPUs (AMD EPYC), summing to 89 s.", "r²SCAN relaxation in a fixed cell, 5 runs (cell with vacuum): from 34 s (14 atoms, 96 k-points, 3 steps) to 3.6 min (32 atoms, 40 k-points, 4 steps) on 16 vCPUs, summing to 9.0 min.", "r²SCAN single point, 4 runs (cell with vacuum): from 16 s (14 atoms, 204 k-points) to 62 s (32 atoms, 84 k-points) on 16 vCPUs (AMD EPYC), summing to 2.3 min.", "r²SCAN single point, 5 runs: from 9 s (2 atoms, 5,184 k-points) to 65 s (16 atoms, 144 k-points, cell with vacuum) on 4 vCPUs, summing to 2.7 min.", "Together these used 3.6 vCPU-hours.", "These runs were for 5 cuts of its faces together."]}}